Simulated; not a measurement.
{"formula": "Ag3Br3F", "space_group": "Cmcm", "property": "Bader charges", "method": {"name": "r²SCAN+rVV10, with Bader's analysis of the density", "program": "our DFT code", "known_error": "In our tests on over 100 crystals, our DFT code's and VASP's mean charges of an element differed by 0.01 e in the median, and by about 0.3 e at most, in perchlorates, where our DFT code's match a calculation with all the electrons."}, "notes": ["Sites are numbered by element in the order of the structure's list, and are given only where an element's atoms differ by 0.05 e or more.", "A Bader charge is not an oxidation state: in a salt it's usually smaller, and in an alloy it also counts how the atoms share the space.", "Our own script averages the atoms' charges, and gives any maximum of the density on a bond between two like atoms of a non-metal or metalloid to those atoms.", "Electrons between the atoms, as in an electride, count as an atom's unless the density has a maximum there."], "caution": "The crystal's structure or ground state is in some doubt; see the notes after the results.", "values": {"mean_charges_e": {"Ag": 0.66, "Br": -0.42, "F": -0.72}, "charges_of_unlike_sites_e": {"Ag1": 0.62, "Ag2": 0.68}, "mean_basin_volumes_Å3": {"Ag": 18.6, "Br": 29.0, "F": 15.3}}, "structure": {"cell": {"a": 9.587, "b": 12.14, "c": 5.462}, "sites": [["Ag", "4c", 0, 0.1301, 0.25], ["Ag", "8g", 0.2188, 0.376, 0.25], ["Br", "4c", 0, 0.8829, 0.25], ["Br", "8g", 0.2168, 0.6221, 0.25], ["F", "4c", 0, 0.3281, 0.25]], "relaxed_in": "r²SCAN+rVV10", "starting_structure": "a calculated one from the Alexandria database"}, "ground_state": {"method": "r²SCAN+rVV10", "program": "our DFT code", "energy_above_hull_meV_per_atom": 15, "magnetic_order": "none"}, "notes_on_the_results": {"notes": ["The remaining notes are on the crystal's structure and ground state.", "By the formula's charges, there are holes on its Ag or its anions, which r²SCAN+rVV10 may spread too far. So the real crystal may have moments or a gap, as most other salts with such holes do in our calculations."]}, "run_times": {"this_property": ["Our DFT code, r²SCAN+rVV10 single point with Bader charges (14 atoms, 288 k-points): 21 s on 16 vCPUs (Intel Xeon)."]}}